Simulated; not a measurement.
{"formula": "C20H26MnN4O12S2", "space_group": "P-1", "property": "band gap and magnetic moments under pressure", "method": {"name": "r²SCAN+rVV10, from cells of slightly less and more volume with the shape and atoms relaxed, at 0 K", "program": "dft", "known_error": "In our tests of r²SCAN on nine mostly stiff crystals without moments, the gap's dE/d ln V was on average 1.0 eV from the measured one and its dE/dP 7 meV per GPa, though a soft crystal's error per GPa can be many times that, and those tests say nothing of a magnet's slopes."}, "notes": ["Its molecules, chains or layers are only weakly bound to one another, so the modulus, and any slope per GPa, is rough.", "The remaining notes are on the crystal's structure and ground state.", "Without a U, the gap in r²SCAN+rVV10 of a compound with moments on an open d shell can be several times too narrow.", "r²SCAN+rVV10 can choose the wrong magnetic order, or give one to a crystal that really has none."], "caution": "The crystal's structure or ground state is in some doubt; see the notes after the results.", "values": {"gap_slope_with_pressure_meV_per_GPa": -67.4, "gap_slope_with_log_volume_eV": 1.63, "least_direct_gap_slope_with_log_volume_eV": 1.65, "log_moment_slope_with_log_volume": -0.01, "hydrostatic_bulk_modulus_GPa": 24.1}, "structure": {"cell": {"a": 6.768, "b": 9.286, "c": 9.921, "alpha": 74.83, "beta": 89.73, "gamma": 76.76}, "sites": [["N", "2i", 0.0319, 0.8006, 0.199], ["N", "2i", 0.4138, 0.3769, 0.8531], ["H", "2i", 0.0147, 0.0572, 0.6683], ["H", "2i", 0.0389, 0.2547, 0.4584], ["H", "2i", 0.072, 0.4206, 0.2907], ["H", "2i", 0.0835, 0.6355, 0.0897], ["H", "2i", 0.1004, 0.8387, 0.819], ["H", "2i", 0.2383, 0.0178, 0.4441], ["H", "2i", 0.3086, 0.8829, 0.8403], ["H", "2i", 0.3475, 0.603, 0.8606], ["H", "2i", 0.3709, 0.963, 0.5859], ["H", "2i", 0.3776, 0.3427, 0.9595], ["H", "2i", 0.4031, 0.7015, 0.6099], ["H", "2i", 0.4538, 0.7714, 0.4133], ["H", "2i", 0.4789, 0.1533, 0.8376], ["Mn", "1a", 0, 0, 0], ["C", "2i", 0.0004, 0.8265, 0.3251], ["C", "2i", 0.0081, 0.562, 0.4374], ["C", "2i", 0.0131, 0.287, 0.5554], ["C", "2i", 0.0474, 0.5343, 0.3065], ["C", "2i", 0.0562, 0.6553, 0.1919], ["C", "2i", 0.3922, 0.5271, 0.7939], ["C", "2i", 0.4258, 0.579, 0.6547], ["C", "2i", 0.4668, 0.272, 0.7811], ["C", "2i", 0.4821, 0.4735, 0.5751], ["C", "2i", 0.5019, 0.3173, 0.641], ["O", "2i", 0.1295, 0.1538, 0.2739], ["O", "2i", 0.194, 0.8479, 0.8901], ["O", "2i", 0.2439, 0.0869, 0.0601], ["O", "2i", 0.2798, 0.9337, 0.5283], ["O", "2i", 0.3024, 0.3166, 0.109], ["O", "2i", 0.4892, 0.0644, 0.2443], ["S", "2i", 0.2912, 0.1556, 0.1725]], "relaxed_in": "r²SCAN+rVV10", "starting_structure": "a measured one from the Crystallography Open Database"}, "ground_state": {"method": "r²SCAN+rVV10", "program": "dft", "energy_above_hull_meV_per_atom": 169, "band_gap_eV": 0.78, "magnetic_order": "ferromagnetic", "kind_of_order_is_decided_in_this_method": false}, "notes_on_the_results": {"notes": ["With 2% less and more volume (steps of 0.02 in ln V), and the shape and atoms relaxed, in the same magnetic order, the pressure changes by +0.52 and −0.45 GPa, which is a bulk modulus of 24.1 GPa. Each 1% of volume changes a by 0.51%, b by 0.28% and c by 0.11%, and the angles too.", "The r²SCAN+rVV10 gap changes by −36 meV when squeezed and by +29 meV when stretched, so dE/d ln V is 1.63 eV and dE/dP is −67.4 meV per GPa.", "The least direct gap changes by −36 meV when squeezed and by +30 meV when stretched, so its dE/d ln V is 1.65 eV and its dE/dP is −68.5 meV per GPa.", "The integral of the spin density's size, which is 0.08 μB per atom, changes by +0.02% when squeezed and by −0.02% when stretched, so d ln m/d ln V is −0.01. The net moment doesn't change.", "The remaining notes are on the crystal's structure and ground state.", "The magnetic order is undecided, since the lowest states are too close to rank with confidence."]}, "run_times": {"this_property": ["r²SCAN+rVV10 relaxation in a fixed cell, 11 runs (65 atoms, 72 k-points, spin-polarised): from 55 s (1 step) to 3.7 min (9 steps) on 16 vCPUs (AMD EPYC), summing to 26 min.", "r²SCAN+rVV10 single point with band energies, 3 runs (65 atoms, 72 k-points, spin-polarised): from 60 s (bands at 52 k-points) to 74 s (bands at 64 k-points) on 16 vCPUs (AMD EPYC), summing to 3.3 min.", "Together these used 7.7 vCPU-hours."]}}